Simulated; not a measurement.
{"formula": "AgHg2InTe4", "space_group": "I-42m", "property": "pair of antisites", "of": {"defect": "Ag and Hg on each other's sites", "charge": 0}, "method": {"name": "r²SCAN+rVV10 supercell, relaxed in a fixed cell", "program": "dft", "known_error": "It wasn't checked against measurement; in our tests larger cells changed it by up to 0.52 eV, and may change it by more where the two atoms aren't neighbours or leave their sites."}, "notes": ["Two nearby atoms of unlike elements, from among Ag, Hg, In and Te, were exchanged in a supercell of 48 atoms that repeats every 12.1 Å, and all atoms were relaxed in the fixed cell.", "Only the neutral defect was calculated, though in a crystal with a gap a charged one may cost less.", "The values leave out spin–orbit coupling.", "The remaining notes are on the crystal's structure and ground state.", "r²SCAN+rVV10 puts Cu's and Ag's filled d levels too high, so such a compound's gap is typically 0.6 to 1.1 eV too narrow, and can close."], "values": {"energy_to_exchange_two_nearby_atoms_eV": 0.13}, "structure": {"cell": {"a": 6.5, "c": 12.903}, "sites": [["Ag", "2a", 0, 0, 0], ["Hg", "4d", 0, 0.5, 0.25], ["In", "2b", 0, 0, 0.5], ["Te", "8i", 0.2475, 0.2475, 0.1223]], "relaxed_in": "r²SCAN+rVV10", "starting_structure": "a calculated one, made by putting other elements into a structure from the Materials Project or the Crystallography Open Database and relaxing it with the learned potential PET-OMat"}, "ground_state": {"method": "r²SCAN+rVV10", "program": "dft", "energy_above_hull_meV_per_atom": 1, "magnetic_order": "none"}, "notes_on_the_results": {"notes": ["The cheapest pair is Ag–Hg (4.58 Å), whose exchange takes 0.13 eV.", "The mean distance to the atoms that were nearest to each site goes from 2.77 to 2.84 Å with Hg on Ag's site (4 Te) and from 2.83 to 2.76 Å with Ag on Hg's site (4 Te).", "The crystal's gap in r²SCAN+rVV10 is 0.05 eV, and the swap leaves no level deep in it, and no free electrons or holes.", "A learned potential (PET-OMat) gave DFT its first guesses, and found no other low minimum by pushing the atoms around this pair, leaving aside any in which it goes back. Also relaxed: Hg–In (4.58 Å), 0.04 eV higher; Ag–In (4.60 Å), 0.39 eV higher. Further pairs were relaxed only with that potential, which puts Hg–Te (2.83 Å), Ag–Te (2.77 Å) and In–Te (2.81 Å) higher, though it can misrank them."]}, "run_times": {"this_property": ["The learned potential PET-OMat, relaxations of a supercell with an antisite pair (48 atoms, 6 defect positions): 42 s on 16 vCPUs (AMD EPYC).", "r²SCAN+rVV10 relaxation in a fixed cell, 4 runs (48 atoms, 12 k-points, 5 steps): 71 to 95 s each on 16 vCPUs (AMD EPYC), summing to 5.5 min.", "r²SCAN+rVV10 single point, 8 runs (48 atoms): from 81 s (12 k-points, spin-polarised) to 4.3 min (96 k-points) on 16 vCPUs (AMD EPYC), summing to 18 min.", "r²SCAN+rVV10 single point (8 atoms, 576 k-points): 63 s on 16 vCPUs (AMD EPYC).", "r²SCAN+rVV10 single point (8 atoms, 72 k-points): 19 s on 4 vCPUs (AMD EPYC).", "Together these used 6.7 vCPU-hours.", "Its runs, timed or not, include those on the perfect crystal."]}}